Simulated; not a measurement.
{"formula": "TiO2", "space_group": "C2/m", "property": "doping limits", "method": {"name": "r²SCAN supercells of the charged native defects, at one k-point, corrected for their size, and set against HSE06's band edges", "program": "VASP 6.6.1, with our DFT code for the band edges and the permittivity, and pydefect 0.10.1 for the correction", "known_error": "Where two crystals' limits differed by 0.75 eV or more, the one with the lower value had reached the higher measured carrier density in 26 of 26 p-type pairs, mostly against three oxides, and 36 of 47 n-type ones, and in wide gaps the limits can be too hopeful by 0.7 eV or more."}, "notes": ["A limit is the Fermi level at which the first of these native defects costs nothing, and says nothing of whether a dopant dissolves or is shallow.", "Aligned by the mean electrostatic potential, HSE06's valence-band top lies 0.63 eV below r²SCAN's, and its conduction-band bottom 0.57 eV above r²SCAN's, whose gap is 3.18 eV with the supercell's settings. HSE06 can make a gap this wide too narrow, and both limits too hopeful. In our tests the limits were up to 0.7 eV too hopeful in main-group oxides and nitrides, and the gaps fell shortest in salts, while those of titanates and a tantalate were about right. The chemical potentials are bounded by the crystal's competing phases, calculated in our DFT code with r²SCAN at 0 K, and by O₂ at 1000 K and 1 bar, with free energies from CODATA and the NIST-JANAF tables. Any lower form of its own formula is ignored.", "The remaining notes are on the crystal's structure and ground state.", "In a wide-gap oxide of Ti, V, Nb, Ta, Mo or W, the gap in r²SCAN is typically 0 to 15% below the measured edge of absorption, by our tests."], "caution": "Some of these results are doubtful; see the notes after them.", "structure": {"cell": {"a": 12.187, "b": 3.733, "c": 6.561, "beta": 107.01}, "sites": [["Ti", "4i", 0.1007, 0, 0.2097], ["Ti", "4i", 0.1944, 0, 0.7827], ["O", "4i", 0.0583, 0, 0.8705], ["O", "4i", 0.133, 0, 0.5036], ["O", "4i", 0.264, 0, 0.1531], ["O", "4i", 0.3615, 0, 0.7942]], "relaxed_in": "r²SCAN", "starting_structure": "a calculated one from the Materials Project"}, "values": {"host_band_gap_eV": 4.38, "p_type_limit_above_valence_band_eV": 1.67, "n_type_limit_below_conduction_band_eV": -0.53, "growth_for_these_limits": "the best for each doping"}, "ground_state": {"method": "r²SCAN", "program": "our DFT code", "energy_above_hull_meV_per_atom": 0, "magnetic_order": "none"}, "notes_on_the_results": {"notes": ["The limits are from vacancies of Ti and O; interstitial Ti and O; the antisites O on Ti and Ti on O. Of the sites of O, only three were calculated. Net charges are in brackets, with any spin. With its electrons paired, each is taken at its usual charges, or, if it has none, at growing charges of both signs, up to one that is too great for it, and beyond 4 only as far as its ions' full charges lead. Unpaired electrons are tried where one of those states has a level for them. A listed state needn't be the defect's stable one anywhere in the gap, and at a high charge may include carriers that the host traps beside it. The supercell has 96 atoms, and its images lie 9.9 Å apart. There, at one mean-value k-point, away from Γ, VASP relaxed 70 defect structures with PBEsol, and then, with r²SCAN, each defect's best at each charge that it held. A relaxation stops, often at its first step in the second functional, once it is predicted to gain under 4 meV more in the first or 8 meV in the second, and that gain is counted. One that runs out of steps may have up to 50 meV left. The size correction (after Kumagai and Oba) uses a static permittivity of 26 to 32 by axis.", "p-type limit: 1.67 eV, counted from the valence-band top into the gap. With the Fermi level there, interstitial Ti (4+) costs nothing. This is in the growth that favours p-type doping most, with chemical potentials, counted from the elements at 0 K, of −7.77 eV for Ti and −1.10 eV for O, in equilibrium with O₂ gas at 1000 K and 1 bar.", "In that growth, with the Fermi level at the valence-band top, the formation energies, in the order in which the donors would pin it, are −6.68 eV for interstitial Ti (4+), −9.49 eV for Ti on O (6+), −3.09 eV for the O vacancy (2+), −7.31 eV for interstitial Ti (5+, spin 1/2), −6.74 eV for Ti on O (5+, spin 1/2), −3.77 eV for interstitial Ti (3+, spin 1/2), −2.12 eV for Ti on O (4+), 0.43 eV for Ti on O (3+, spin 1/2) and 3.69 eV for Ti on O (2+). Interstitial Ti (4+) has 6 O at 2.02 to 2.09 Å.", "n-type limit: −0.53 eV, counted from the conduction-band bottom into the gap, and so inside the band. Only with the Fermi level there would the Ti vacancy (4−) cost nothing. In a gap this wide, the error in that edge leaves it open whether n-type doping is hindered. This is in the growth that favours n-type doping most, with chemical potentials, counted from the elements at 0 K, of −2.02 eV for Ti and −3.98 eV for O, in equilibrium with solid Ti₅O₉.", "In that growth, with the Fermi level at the conduction-band bottom, the formation energies, in the order in which the acceptors would pin it, are 2.12 eV for the Ti vacancy (4−), 2.11 eV for interstitial O (2−), 4.47 eV for the Ti vacancy (3−, spin 1/2), 7.34 eV for O on Ti (4−), 9.73 eV for O on Ti (3−, spin 1/2), 3.54 eV for Ti on O (−, spin 1/2), 4.31 eV for interstitial O (−, spin 1/2), 11.10 eV for O on Ti (2−) and 13.09 eV for O on Ti (−, spin 1/2). Around the Ti vacancy (4−), its 5 nearest O (at first 1.76 to 2.02 Å away) move by up to 0.4 Å outwards.", "O on Ti (2+), O on Ti (4+), O on Ti (+) and O on Ti (3+) are left out, since each doesn't hold that charge here, and takes electrons from the valence band or from distant atoms. O on Ti (6−), O on Ti (5−), Ti on O (2−), Ti on O (4−) and Ti on O (3−) are left out, since each doesn't hold that charge here, and gives electrons to the conduction band or to distant atoms. Whether a defect holds a charge was tested only in PBEsol or r²SCAN, so a state that is left out might be held with the Fermi level between r²SCAN's band edge and HSE06's. The n-type limit lies beyond r²SCAN's own band edge, so such a state could pin the Fermi level sooner. A hole or an electron in a wide orbital that is made of a band's own states is taken to move with that band's edge from r²SCAN to HSE06. The formation energies above include that change, which is 0.57 eV for Ti on O (−, spin 1/2).", "Another form of this crystal is 2 meV per atom lower, so this one may be unstable to a distortion that this supercell can't hold."]}, "run_times": {"this_property": ["Our DFT code, r²SCAN single point (12 atoms, 72 k-points): 7 s on 4 vCPUs (AMD EPYC).", "Our DFT code, HSE06 single point with band energies (12 atoms, 36 k-points, bands at 6 k-points): 52 s on 16 vCPUs (AMD EPYC).", "Our DFT code, r²SCAN single point with band energies (12 atoms, 135 k-points, bands at 4 k-points): 7 s on 4 vCPUs (AMD EPYC).", "Our DFT code, r²SCAN DFPT Γ-point phonons, permittivity and Born charges with their ground state (12 atoms, 72 k-points, further k-points of its own for the field's response): 17 s on 16 vCPUs (AMD EPYC).", "pydefect, finite-size charge corrections, 92 runs: 2 to 3 s each on 4 vCPUs, summing to 3.2 min.", "Its runs, timed or not, include those on the perfect crystal, and any on an element, but not those behind its hull of competing phases."]}}